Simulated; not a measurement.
{"material": "amorphous Si₆₅Al₃₀B₅ oxynitride with 56% N", "nominal_atomic_percent": {"Al": 12.37, "B": 2.06, "N": 32.91, "O": 25.86, "Si": 26.8}, "how_its_cells_were_made": "The learned potential PET-MAD-S 1.6 cooled 6 melts of about 97 atoms (starting temperature 3900 to 4400 K) at 110 to 120 K/ps, with its pressure corrected to DFT's, to 45% of their starting temperature, and then to 300 K in a few ps. VASP, in r²SCAN+rVV10 without spin, then relaxed each glass's atoms and volume at 0 K. Springs kept the hot anions from pairing. So fast a quench leaves more disorder than a real glass has, and the composition may really crystallise or unmix.", "caution": "Some of these results are doubtful; see the notes after them.", "cells": 6, "density": {"method": "The volume that VASP's r²SCAN+rVV10 gave after the learned potential's quench.", "known_error": "It was 4% from the measured density (root mean square) in 45 oxide glasses and dense films.", "g_per_cm3": 2.91}, "thermal_conductivity": {"method": "Calculated by the harmonic theory of Allen and Feldman, in r²SCAN+rVV10 without spin, by our plane-wave PAW DFT code. That relaxed each cell's atoms again at its volume, to 0.003 eV/Å, and found its force constants by perturbation theory, at 500 eV and Γ. They were interpolated to 4×4×4 wavevectors, with the long-ranged forces of the Born charges. A mode's diffusivity sums its couplings to the others by the heat flux, and we gave that sum's delta function a Gaussian's standard deviation of 1.7 to 1.8 meV, which is four spacings of the lower half of the modes. The modes have Bose–Einstein statistics, and the structure is frozen at every temperature. Anharmonicity, the long free paths of sound waves, any electrons' heat and a film's interfaces are left out.", "known_error": "It usually reads low, and it failed its check on films. For about 55 bulk oxide glasses at room temperature, it gave a median 0.8 of the measured value, and 0.65 to 1.1 for eight in ten. About a quarter of those were measured as diffusivities, which we multiplied by our own heat capacities. For 19 oxide and nitride films the median was 0.8 too, but that range was 0.5 to 1.6, and it predicted the changes between one laboratory's films no better than assuming none. In–Zn and In–Ga–Zn oxides read 0.45 to 0.75, and no oxide of Hf or Zr could be checked. Other temperatures are nearly unchecked, and the cold values can be much lower still, as Si₃N₄'s was at 100 K.", "numerical_tests": "In tests on three to fourteen oxide cells each, other k-points, a higher cutoff or HSE06 moved the value at 300 K by under 2%. Twice the atoms moved Al₂O₃'s by 2%, and SiO₂'s by −1 ± 8%. VASP's force constants, with our own sum, agreed within 3% in two cells.", "cautions": ["Some of these results are doubtful; see the notes after them."], "at_300_k_w_per_m_k": 1.27, "its_standard_error_over_the_cells": 0.03, "by_cell_at_300_k_w_per_m_k": {"1": 1.33, "2": 1.27, "3": 1.22, "4": 1.16, "5": 1.3, "6": 1.33}, "thermal_diffusivity_at_300_k_mm2_per_s": 0.598, "by_temperature_w_per_m_k": {"100 K": 0.491, "150 K": 0.774, "200 K": 0.988, "250 K": 1.15, "300 K": 1.27, "400 K": 1.43, "500 K": 1.52, "600 K": 1.59}, "notes_on_the_results": {"cautions": ["In cells 1, 2, 3, 5 and 6, halving or doubling the Gaussian changes the value at 100 K by 11 to 15%."]}}, "minimum_thermal_conductivity": {"method": "Cahill and Pohl's formula, for comparison, with the speeds of sound from Voigt's averages of VASP's r²SCAN+rVV10 elastic constants. For those a learned potential proposed how the ions follow a strain.", "known_error": "For about 75 oxides and nitrides, the value at 300 K was a median 1.0 times the measured one, and 0.7 to 1.6 for eight in ten. Such cells' Young's moduli average about a fifth under the measured ones, so the speeds are probably a tenth low.", "longitudinal_and_transverse_speeds_km_per_s": [8.86, 5.04], "at_300_k_w_per_m_k": 1.5, "at_high_temperature_w_per_m_k": 2.1}, "thermodynamics": {"method": "Our harmonic sums over the same r²SCAN+rVV10 modes of our DFT code, at constant volume.", "known_error": "They weren't checked against measurements. They leave out anharmonicity, expansion, the glass transition and the configurational entropy.", "heat_capacity_j_per_g_k": {"100 K": 0.197, "150 K": 0.356, "200 K": 0.5, "250 K": 0.624, "300 K": 0.728, "400 K": 0.882, "500 K": 0.984, "600 K": 1.05}, "vibrational_entropy_at_300_k_j_per_k_and_mole_of_atoms": 11.4, "zero_point_energy_mev_per_atom": 106.0}, "vibrations": {"method": "Our sums over the same harmonic r²SCAN+rVV10 modes and Allen–Feldman diffusivities of our DFT code, with the cells pooled. A participation ratio is 1 where all atoms share a mode's energy equally.", "known_error": "They weren't checked against measurements. In four cells of various glasses, VASP's wavenumbers agreed within about 5 cm⁻¹ (root mean square). So small a cell describes the lowest band poorly, and overstates a localised mode's participation ratio.", "columns": ["per cent of the modes", "their mean diffusivity in mm²/s", "per cent of the conductivity at 300 K", "their mean participation ratio at Γ", "per cent of the infrared intensity at Γ, by the Born charges of every cell"], "by_wavenumber_per_cm": {"0 to 100": [1.5, 1.902, 8.1, 0.28, 0.1], "100 to 200": [9.0, 0.875, 21.7, 0.44, 0.9], "200 to 300": [12.9, 0.712, 23.6, 0.45, 2.3], "300 to 400": [13.6, 0.618, 19.3, 0.48, 4.7], "400 to 500": [11.3, 0.503, 11.4, 0.47, 7.7], "500 to 600": [8.9, 0.431, 6.4, 0.42, 6.7], "600 to 700": [8.7, 0.325, 3.9, 0.35, 8.1], "700 to 800": [8.7, 0.241, 2.3, 0.29, 13.4], "800 to 900": [7.3, 0.219, 1.3, 0.21, 19.7], "900 to 1000": [6.5, 0.21, 0.9, 0.17, 13.7], "1000 to 1100": [6.2, 0.222, 0.7, 0.16, 12.3], "1100 to 1200": [3.9, 0.224, 0.3, 0.11, 6.4], "1200 to 1300": [0.9, 0.095, 0.0, 0.05, 1.6], "1300 to 1400": [0.6, 0.063, 0.0, 0.02, 1.9], "1400 to 1500": [0.1, 0.103, 0.0, 0.02, 0.2], "1700 to 1800": [0.1, 0.032, 0.0, 0.02, 0.3]}}, "dielectric_response": {"method": "Perturbation theory in r²SCAN+rVV10 by our DFT code, on a shifted 2×2×2 mesh, with the ions' part from the harmonic modes at Γ. One soft mode can dominate that part in a cell, so these are medians over every cell.", "known_error": "These weren't themselves checked against measurements. In 356 oxide cells both constants were a median 2% above those of a method in VASP, whose static constant erred by about 25% against measured oxides. That one was 1.6 to 1.8 times too high for five of nine films with much La or Zr, and only 0.4 to 0.6 of the four highest measured constants, those of Nb₂O₅, SrTa₂O₆, LaLuO₃ and a bismuth borate.", "electronic_dielectric_constant": 3.43, "static_dielectric_constant": 7.71, "mean_born_charges_e": {"Al": 2.8, "B": 1.93, "N": -2.29, "O": -1.94, "Si": 3.24}}, "notes_on_the_results": {"caution": ["In these cells, as last relaxed in r²SCAN+rVV10 by our DFT code, boron has only two neighbours within 2 Å at 1 of 12 sites. The learned potential's fast quench often leaves such atoms, which a real glass needn't have. In r²SCAN+rVV10, cells with them typically have a harmonic mode at 1,800 to 2,100 cm⁻¹, which cells without them lack."]}, "run_times": ["r²SCAN+rVV10 relaxation, perturbation theory with a field and Allen–Feldman sums in our DFT code, 6 runs (97 atoms): 282 to 384 s each on 16 vCPUs (AMD EPYC)."]}